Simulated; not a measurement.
{"formula": "HfPdCuSi2", "space_group": "I-4m2", "property": "relaxed structure and formation energy", "method": {"name": "r²SCAN", "program": "dft", "known_error": "On alloys and other crystals with few anions or none in our tests, it missed measured formation enthalpies by 0.05 eV per atom and volumes by 1.5% on average. Its competing phases and elements may have used any of our builds. Put on one zero, their energies agreed within 0.13 meV per atom in nine of ten, but about one magnetic run in fifty ended in another state."}, "notes": ["A learned potential took the relaxation's first steps, and DFT finished it. No distortion of lower symmetry was looked for, except any that an order of spins or orbitals brings, so the crystal may be unstable against one.", "The values with spin–orbit coupling rest on a further run, with no atom moved. All the others leave it out.", "The hull is built from a list of measured and predicted phases of these elements, in the same method. Most of those were relaxed by a learned potential and then loosely by DFT, which in a few left the potential's cell as it was.", "In our tests the cohesive energies of 22 transition metals missed by 0.4 eV per atom on average, and a compound carries its elements' errors in proportion.", "The states at the Fermi level are averaged over about 0.1 eV.", "Our list of phases has no other structure of this formula, so none was compared."], "structure": {"cell": {"a": 3.778, "c": 10.363}, "sites": [["Hf", "2a", 0, 0, 0], ["Pd", "2c", 0, 0.5, 0.25], ["Cu", "2d", 0, 0.5, 0.75], ["Si", "4e", 0, 0, 0.3906]], "relaxed_in": "r²SCAN", "before_relaxation": {"source": "a calculated one, made by putting other elements into a structure from the Materials Project or the Crystallography Open Database and relaxing it with the learned potential PET-OMat", "space_group": "I-4m2", "cell": {"a": 3.789, "c": 10.449}, "sites": [["Hf", "2a", 0, 0, 0], ["Pd", "2c", 0, 0.5, 0.25], ["Cu", "2d", 0, 0.5, 0.75], ["Si", "4e", 0, 0, 0.3914]]}}, "values": {"formation_energy_eV_per_atom": -0.599, "energy_above_hull_meV_per_atom": 10, "cohesive_energy_eV_per_atom": 5.34, "band_gap_eV": 0.0, "states_at_fermi_level_per_eV_per_atom": 0.26, "unenhanced_sommerfeld_coefficient_mJ_per_K2_per_mol_of_atoms": 0.61, "density_g_per_cm3": 9.08, "volume_Å3_per_atom": 14.8, "magnetic_order": "none", "formation_energy_with_spin_orbit_eV_per_atom": -0.594, "band_gap_with_spin_orbit_eV": 0.0, "states_at_fermi_level_with_spin_orbit_per_eV_per_atom": 0.26, "dimensions_of_bonding": 3, "is_polar": false, "nearest_neighbours_Å": {"Si–Si": 2.27, "Cu–Si": 2.39, "Pd–Si": 2.39, "Hf–Si": 2.9}, "neighbours": {"Hf": "8 Si at 2.90 Å, 4 Pd at 3.21 Å, 4 Cu at 3.21 Å and 4 Hf at 3.78 Å", "Pd": "4 Si at 2.39 Å, 4 Cu at 2.67 Å and 4 Hf at 3.21 Å [distorted cuboctahedron]", "Cu": "4 Si at 2.39 Å, 4 Pd at 2.67 Å and 4 Hf at 3.21 Å [distorted cuboctahedron]", "Si": "1 Si at 2.27 Å, 2 Pd at 2.39 Å, 2 Cu at 2.39 Å and 4 Hf at 2.90 Å"}, "shortest_distances_of_other_pairs_Å": {"Pd–Pd": 3.78, "Cu–Cu": 3.78}, "lowest_mixture_of_other_formulas": [{"formula": "HfPdSi", "space_group": "Pnma", "share_of_atoms": 0.45, "formation_energy_eV_per_atom": -0.979, "structure_is_from": "the Materials Project"}, {"formula": "HfCu4Si2", "space_group": "P4_2/mnm", "share_of_atoms": 0.35, "formation_energy_eV_per_atom": -0.333, "structure_is_from": "Alexandria"}, {"formula": "Si", "share_of_atoms": 0.125}, {"formula": "Pd2Si", "space_group": "P-62m", "share_of_atoms": 0.075, "formation_energy_eV_per_atom": -0.683, "structure_is_from": "the Materials Project"}], "energy_above_that_mixture_meV_per_atom": 10}, "notes_on_the_results": {"notes": ["The formation energy is relative to hcp Hf, fcc Pd (ferromagnetic in r²SCAN, unlike the real metal; the moments lower that metal by about 10 meV per Pd atom), fcc Cu and diamond Si.", "No lower state came from starting with parallel spins."]}, "run_times": {"relaxation_and_ground_state": ["The learned potential PET-MAD, first guess at the structure, which DFT may not use (5 atoms): 11 s on 4 vCPUs (AMD EPYC).", "r²SCAN single point, 5 runs (5 atoms): from 9 s (147 k-points, spin-polarised) to 14 s (1,200 k-points) on 4 vCPUs (AMD EPYC), summing to 58 s.", "r²SCAN relaxation (5 atoms, 512 k-points, 4 steps): 13 s on 4 vCPUs (AMD EPYC).", "r²SCAN single point with band energies (5 atoms, 576 k-points, bands at 284 k-points): 22 s on 4 vCPUs (AMD EPYC).", "r²SCAN single point with density of states (5 atoms, 243 k-points, 1,944-point k-mesh for the density of states): 15 s on 4 vCPUs (AMD EPYC).", "r²SCAN+SOC single point with density of states (5 atoms, 243 k-points, 1,944-point k-mesh for the density of states): 13 s on 16 vCPUs (AMD EPYC).", "Together these used 11 vCPU-minutes."]}}